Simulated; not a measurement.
{"formula": "LaPt4Ga2Al", "space_group": "R-3m", "property": "plasma frequency and Fermi velocity", "method": {"name": "r²SCAN", "program": "The DFT code and BoltzTraP2 26.3.1", "known_error": "In our tests on 28 metals, its plasma frequencies missed the measured ones by 13% in the median and were mostly too high, most of all in the magnets Fe and FeSn, at 1.7 and 2.6 times the measured."}, "notes": ["BoltzTraP2 interpolated the bands from 438 irreducible k-points. The sums over the Fermi surface are at 300 K, without spin–orbit coupling. The plasma frequency is Drude's, unscreened. All electrons are taken to have one mean free path λ, which isn't calculated. Correlations that make electrons heavier are left out."], "structure": {"cell": {"a": 4.289, "c": 26.783}, "sites": [["La", "3a", 0, 0, 0], ["Pt", "6c", 0, 0, 0.1377], ["Pt", "6c", 0, 0, 0.4069], ["Ga", "6c", 0, 0, 0.2425], ["Al", "3b", 0, 0, 0.5]], "relaxed_in": "r²SCAN", "starting_structure": "a calculated one from the Alexandria database"}, "values": {"plasma_frequency_eV": 4.73, "rms_fermi_velocity_1e5_m_per_s": 7.85, "resistivity_times_mean_free_path_1e-16_ohm_m2": 18.4, "lowest_plasma_frequency_eV": 2.8, "highest_plasma_frequency_eV": 5.44, "resistivity_times_mean_free_path_along_best_axis_1e-16_ohm_m2": 13.9, "resistivity_times_mean_free_path_along_worst_axis_1e-16_ohm_m2": 51.9}, "ground_state": {"method": "r²SCAN", "program": "dft", "energy_above_hull_meV_per_atom": 40, "magnetic_order": "none"}, "notes_on_the_results": {"notes": ["The plasma frequency is 5.44 eV in the ab plane and 2.80 along c, with a root mean square of 4.73. On their own k-mesh, these sums have 0.25 states per eV and atom at the Fermi level.", "The resistivity times λ is 13.9 × 10⁻¹⁶ Ω m² in the ab plane and 51.9 along c, with a harmonic mean of 18.4."]}, "run_times": {"this_property": ["r²SCAN single point with band energies, 2 runs (8 atoms, 392 k-points): 10 s (bands at 66 k-points) and 33 s (bands at 144 k-points) on 4 vCPUs.", "r²SCAN single point with band energies, 3 runs (8 atoms, 392 k-points): from 6 s (bands at 438 k-points) to 13 s (bands at 320 k-points) on 16 vCPUs (AMD EPYC), summing to 28 s.", "BoltzTraP2, band interpolation and Boltzmann transport, 3 runs (8 atoms, 5 bands): from 13 s (66 irreducible k-points) to 18 s (144 irreducible k-points) on 4 vCPUs (Intel Xeon), summing to 44 s.", "Together these used 13 vCPU-minutes."]}}